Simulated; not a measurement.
{"formula": "C6H6N2O2", "space_group": "P2_1/c", "property": "spin–orbit splittings at the band edges", "method": {"name": "r²SCAN with spin–orbit coupling", "program": "dft", "known_error": "In our tests on 11 semiconductors with no atom heavier than tellurium, r²SCAN's split-off energies were typically 5% under the measured ones (in Carrier and Wei, arXiv:cond-mat/0403409), while its gaps are usually too narrow, and its spin splittings have had only one test against measurement (Sakano et al., arXiv:1205.3005)."}, "notes": ["The bands, and so the gap, were made self-consistent with spin–orbit coupling, with no atom moved.", "The crystal has an inversion, which with time reversal keeps every level twofold, so no band's spins are split.", "Coordinates of k are in the reciprocal axes of the conventional cell."], "caution": "The crystal's structure or ground state is in some doubt; see the notes after the results.", "values": {"r²SCAN_gap_without_the_coupling_eV": 1.87, "r²SCAN_gap_with_the_coupling_eV": 1.87, "valence_top_at": "zone-boundary point k = (0.5, 0, 0)", "conduction_bottom_at": "near k = (0, 0.33, 0)", "valence_spin_splitting_meV": 0, "valence_spin_splitting_coefficient_α_eV_Å": 0, "conduction_spin_splitting_meV": 0, "conduction_spin_splitting_coefficient_α_eV_Å": 0}, "structure": {"cell": {"a": 8.363, "b": 5.967, "c": 14.078, "beta": 122.7}, "sites": [["C", "4e", 0.0359, 0.2006, 0.1804], ["C", "4e", 0.0539, 0.7299, 0.6089], ["C", "4e", 0.1194, 0.1154, 0.9401], ["C", "4e", 0.1276, 0.6015, 0.4047], ["C", "4e", 0.2119, 0.0855, 0.2332], ["C", "4e", 0.2169, 0.6317, 0.6943], ["H", "4e", 0.031, 0.1327, 0.7092], ["H", "4e", 0.0587, 0.6055, 0.0786], ["H", "4e", 0.2624, 0.6881, 0.4435], ["H", "4e", 0.3515, 0.7194, 0.7336], ["H", "4e", 0.3756, 0.1642, 0.8451], ["H", "4e", 0.4943, 0.0873, 0.3592], ["O", "4e", 0.2762, 0.085, 0.5554], ["O", "4e", 0.4407, 0.1194, 0.0719], ["N", "4e", 0.2871, 0.2204, 0.0268], ["N", "4e", 0.3719, 0.1777, 0.3188]], "relaxed_in": "r²SCAN+rVV10", "starting_structure": "a measured one from the Crystallography Open Database"}, "ground_state": {"method": "r²SCAN+rVV10", "program": "dft", "energy_above_hull_meV_per_atom": 375, "magnetic_order": "none"}, "notes_on_the_results": {"notes": ["Without the coupling, neither edge is a threefold level that lies clear of the other bands, so no split-off energy is given.", "The remaining notes are on the crystal's structure and ground state.", "Its volume ends 8% smaller than in the measured structure from which it began. The calculation leaves out thermal and zero-point expansion.", "Another structure of this formula, a measured one (COD 2006588) in space group P2_1/c too, made of separate C₆H₆O₂N₂ molecules whose atoms are bonded differently, lies 217 meV per atom below the crystal.", "In our tests on crystals of molecules, so narrow a gap in r²SCAN+rVV10 was typically 25 to 40% narrower than HSE06's, which may itself be too narrow."]}, "run_times": {"this_property": ["r²SCAN single point, 2 runs (64 atoms): 9 s (80 k-points) and 19 s (18 k-points) on 16 vCPUs.", "r²SCAN single point with band energies, 3 runs (64 atoms, 18 k-points): from 23 s (bands at 74 k-points) to 33 s (bands at 89 k-points) on 16 vCPUs (Intel Xeon), summing to 83 s.", "r²SCAN+SOC single point with band energies (64 atoms, 18 k-points, with a search for the band edges over many further k-points): 35 s on 16 vCPUs (Intel Xeon).", "Together these used 39 vCPU-minutes."]}}